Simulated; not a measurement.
{"defect": "a vacancy of O", "passivant": "2 F", "place": "0.0 Å into the amorphous SiO₂ from interface 1, relaxed Si₀.₂₅Ge₀.₇₅(001) under SiO₂", "stack": "SiO₂ on relaxed Si₀.₂₅Ge₀.₇₅(001)", "series": ["the passivants of one O vacancy (at O143, a vacancy of O) in a stack of SiO₂ on relaxed Si₀.₂₅Ge₀.₇₅(001), by the passivant", "2 F, at the vacancy that O143 leaves in a stack of SiO₂ on relaxed Si₀.₇₅Ge₀.₂₅(001), and in stacks of the same bonding, by the channel's share of Ge"], "model": "The clean cell has 212 atoms and is 11.2 × 11.2 Å in the plane. It repeats 18 Å of Si₀.₂₅Ge₀.₇₅ and 12 Å of amorphous SiO₂, with no vacuum. In the plane the Si₀.₂₅Ge₀.₇₅ has r²SCAN's lattice constant (a = 5.611 Å). The alloy is ordered, but its atoms that bond to the film's anions are all Si, and those that bear H are Ge. Its band edges are those of a 16-atom cell of another order, which in r²SCAN lay within 0.06 eV (about 10% of the gap) of the mean of six random 64-atom ones. The film is one small, fully bonded network of about 2.2 g/cm³, which stands in for the glass. The channel's atoms with one, two and three bonds to O number 5, 2 and 1 at interface 1, and 4, 3 and 2 at interface 2. The cell has the bonds of a model of SiO₂ on relaxed Si₀.₅Ge₀.₅(001). That is one of 48 networks that were annealed by switching bonds under a model of springs, with four H atoms on chosen sorts of site. The learned potential PET-MAD relaxed the lowest, and r²SCAN chose among eight for a low energy, a clean gap, a small field in the channel and a usual density. The cell was aged until 47 anneals and pushes with PET-MAD proposed nothing that r²SCAN put 0.01 eV lower. r²SCAN then relaxed its atoms and its period. A real interface has many local structures, and this is only one. The alloy's order has two planes of pure Ge and two of half Ge in turn, which a trend with depth will follow.", "method": "Plane-wave PAW DFT in our DFT code, with waves that fade out about a cutoff of 510 eV and end at 561, the one k-point (¼, ¼, ¼) and 0.01 eV of Gaussian smearing. The meta-GGA r²SCAN and the screened hybrid HSE06 each relaxed all the atoms, at a fixed lattice. The learned potential PET-MAD, which knows no charge, relaxed 48 starts of the bare defect and 54 with the passivant, and proposed their forms. Rough neutral single points, and then the relaxed states' orbitals, suggested which charges could be stable with the Fermi level between about -1.6 and 2.5 eV on HSE06's scale below. No charge past ±4 was tried, nor past ±2 in a cell that differs from the clean one only by an O atom or an added H. r²SCAN relaxed the likeliest forms, and any that were built by rule, with the charge +2, +1, 0, −1 or −2 when bare and 0 with the passivant. In each charge that the bare defect or the passivated one held, it also relaxed any new form among the lowest two that another learned potential found from those forms and 32 or more distortions. For the bare and the passivated defect that search had two rounds, whose starts and forms are counted together, repeats included. The second had more and other distortions, and handed up to twice as many forms to r²SCAN. HSE06 relaxed the lowest of them, and further starts. Each charge's lowest state was then solved again with a free spin and a search for lower electronic states. A charge counts only if it stays at the defect, and its periodic images are removed by this study's own solution of Komsa and Pasquarello's model for layered dielectrics. The single points are only of the charges that HSE06 holds. So small a cell can't show a shallow level. A layer's band edges are calculated apart, in the same functional on a k-mesh, and lined up by the potential at its inner atoms. They are the bulk material's, and lack a thin layer's confinement, though a monolayer's are those of the lone sheet. A crystal's have r²SCAN's shift from spin–orbit coupling, which nothing else has, and a glass's lie in the tails of its bands. No energy has vibrations or temperature.", "known_errors": "Against 10 measured activation energies of H₂'s reaction with dangling bonds and of the H's loss, with zero-point terms, HSE06 was 0.35 eV off on average (16% of their size). That missed our marks, but beat predicting no change between like cases. The others' mean misses were: HISS 0.36 eV (17%), r²SCAN 0.39 eV (18%). At the Si and Ge of a channel, its barriers counted from H₂ in the gas were on average 0.33 eV too low (21%), and its energies to free an H atom 0.48 eV too high (18%). Some of the measured barriers count from H₂ dissolved in the oxide, which could move that first error by 0.1 eV (6%) either way. Those are all in Si, SiGe, SiC or SiO₂, and no other material's, passivant's or step's energy was checked. r²SCAN's anharmonic X–H stretches were on average 2.6% from 12 measured ones, some of them on free surfaces. That failed our check, as it did no better between like cases than predicting no change. Against 10 measured levels of dangling bonds at Si and SiC under SiO₂, HSE06 was 0.58 eV off on average (28% of the gap). That failed our check, as it did no better between like cases than predicting no change. On Si its +1/0 levels were on average 0.31 eV too low (28%), and its 0/−1 levels 0.13 eV too high (12%). On SiC those of a C adatom over a second-layer C, which may not be the measured centre, were 2.01 eV too high (62%). Against 46 measured levels of main-group defects in bulk crystals, placed in the middle of such stacks' channels, HSE06 gave a value for 43, and was 0.13 eV off on average (7% of the gap). That missed our marks, but beat predicting no change between like cases. Against 24 measured levels of transition metals placed likewise, HSE06 was 0.18 eV off on average (13% of the gap). That passed our check. Against 9 measured levels in insulators, which are less surely assigned, HSE06 gave a value for 7, and was 0.54 eV off on average (8% of the insulator's calculated gap), mostly too low. That missed our marks, but beat predicting no change between like cases. Against 36 measured valence offsets at insulators, HSE06 was 0.73 eV off on average (36% of their size), mostly too low. That missed our marks, but beat predicting no change between like cases. HSE06's isotropic hyperfine couplings were a median of 22% from 9 measured ones. That missed our marks, but beat predicting no change between like cases. This stack's HSE06 barrier for electrons from Si₀.₂₅Ge₀.₇₅ into amorphous SiO₂, as a mean over its interfaces, is 0.81 eV (26%) under one laboratory's measurement. A 4×4 k-mesh moved r²SCAN's formation energies of seven defects by up to 0.03 eV (about 1%) in a stack on Si that is 12 Å wide, and a Si vacancy's by 0.18 eV (about 5%) in one of 11 Å. The search for forms had one round unless the method says two, and it can miss a lower one, above all in a glass. After one round, a harder search put some charge over 0.1 eV lower in r²SCAN in 18 of 70 random defects, by 0.55 eV on average (19% of those formation energies) and up to 1.3. After two, a third round did so in 8 of 50 others, by 0.47 eV on average (23% of those formation energies) and up to 1.0. A state with fewer than two unpaired electrons had our DFT code's light search for lower electronic states, and its standard one lowered none of 180 such states. In 139 defects, VASP's r²SCAN levels on the same structures differed by 0.02 eV on average (0.8% of the first layer's HSE06 gap). In 73 cases drawn at random, a wider search from another seed found a passivated form over 0.1 eV lower in r²SCAN for 21, by up to 3.44 eV (74% of its binding energy). In 69 cases, VASP's r²SCAN binding energy on the same structures differed by 0.03 eV on average (0.5%).", "notes": ["The lone interstitial: In HSE06's charge +1 it brings the new bonds Ge53–F213 and Ge63–F213. In HSE06's charge −1 it brings the new bond Si68–F213.", "Bare: The defect may have further levels in its own layer's wider gap, since a charge whose orbital lies in the bands of Si₀.₂₅Ge₀.₇₅ can't be kept on it here.", "Bare: At a level outside the gap of Si₀.₂₅Ge₀.₇₅, one of the two charges would in time give its carrier to those bands. It stays at the defect here, since this thin cell's gap is wider or its own atoms hold it.", "With the passivant: No other charge was run, as no form had an orbital at the defect that could take one in that range. This cell can't show a shallow level.", "With the passivant: The defect may have further levels in its own layer's wider gap, since a charge whose orbital lies in the bands of Si₀.₂₅Ge₀.₇₅ can't be kept on it here."], "conventions": "Edges, levels and orbitals count from each functional's own valence edge of Si₀.₂₅Ge₀.₇₅, where that layer comes nearest to the bare defect, though a lone interstitial inside that layer counts from the edge at its own place. A built-in field makes that edge vary with depth, which moves any energy that changes the charge. A binding energy is what it takes to remove the passivant, and a reaction energy is negative where passivation gives energy off. An energy at an edge or at mid-gap has the Fermi level there in Si₀.₂₅Ge₀.₇₅, and each defect in its lowest held charge. Atoms keep their numbers in the clean stack, added ones follow those, and z runs across the layers. Each near atom is at its periodic image nearest the defect, so a bond may cross the cell's edge. An IAO charge is an atom's charge in our DFT code's intrinsic atomic orbitals.", "band_edges_eV": {"HSE06": {"Si₀.₂₅Ge₀.₇₅": {"valence": 0.0, "conduction": 0.83}, "amorphous SiO₂": {"valence": -4.35, "conduction": 3.12}}, "HISS": {"Si₀.₂₅Ge₀.₇₅": {"valence": 0.0, "conduction": 1.11}, "amorphous SiO₂": {"valence": -4.92, "conduction": 3.62}}, "TASK": {"Si₀.₂₅Ge₀.₇₅": {"valence": 0.0, "conduction": 0.82}, "amorphous SiO₂": {"valence": -4.1, "conduction": 4.4}}, "r²SCAN": {"Si₀.₂₅Ge₀.₇₅": {"valence": 0.0, "conduction": 0.48}, "amorphous SiO₂": {"valence": -3.72, "conduction": 2.64}}, "G₀W₀ from HSE06, in the bulk crystal, on HSE06's scale, with no like correction to the defect's levels": {"known_error": "G₀W₀'s edges aren't shown to be better than the hybrids'. It has no vertex terms or vibrations, its gap of Si is 1.41 eV, or 26% over the 1.12 measured at room temperature, and a start from r²SCAN made seven crystals' gaps 6 to 15% narrower.", "Si₀.₂₅Ge₀.₇₅": {"valence": -0.53, "conduction": 0.48}}}, "binding_energy_eV": {"against 2 free F atoms": {"with both in charge 0": {"HSE06": 9.66, "HISS": 9.92, "r²SCAN": 10.1}, "at the valence edge": {"HSE06": 9.66, "HISS": 9.92, "r²SCAN": 10.1}, "at mid-gap": {"HSE06": 9.66, "HISS": 9.92, "r²SCAN": 10.1}, "at the conduction edge": {"HSE06": 9.66, "HISS": 9.92, "r²SCAN": 10.1}}, "against 2 separate atoms of interstitial F, as found at one place 8.6 Å into the Si₀.₂₅Ge₀.₇₅": {"at the valence edge, where HSE06 gives that the charge +1": {"HSE06": 4.68, "r²SCAN": 4.62}, "at mid-gap, where HSE06 gives that the charge −1": {"HSE06": 4.3, "r²SCAN": 4.14}, "at the conduction edge, where HSE06 gives that the charge −1": {"HSE06": 3.47, "r²SCAN": 3.66}}}, "reaction_energy_at_mid-gap_eV": {"exchanging atoms with F₂ molecules": {"HSE06": -8.11, "HISS": -8.63, "r²SCAN": -8.39}, "from 2 HF, giving off H₂": {"HSE06": -2.3, "HISS": -2.55, "r²SCAN": -2.75}}, "effect on the gap of Si₀.₂₅Ge₀.₇₅": {"bare, it is neutral across the gap; with the passivant, it is neutral across the gap": ["HSE06", "HISS", "r²SCAN"]}, "lowest_held_charges_as_the_Fermi_level_rises_through_that_gap": {"bare": {"HSE06": ["0"], "HISS": ["0"], "TASK": ["0"], "r²SCAN": ["0"]}, "passivated": {"HSE06": ["0"], "HISS": ["0"], "r²SCAN": ["0"]}}, "charge_transition_levels_eV": {"bare": {"0/−1, which are never the lowest together in HSE06": {"HSE06": 3.31, "HISS": 3.69, "TASK": 3.52, "r²SCAN": 3.03}, "0/−2": {"HSE06": 2.2, "HISS": 2.57, "TASK": 2.35, "r²SCAN": 1.94}, "−1/−2, which are never the lowest together in HSE06": {"HSE06": 1.09, "HISS": 1.46, "TASK": 1.18, "r²SCAN": 0.86}}, "passivated": "No deep level was found."}, "agreement_of_the_functionals": {"spread_of_the_binding_energy_at_mid-gap": "0.44 eV, or 5% of HSE06's binding energy", "all_give_the_reaction_with_the_elements_one_sign": true, "all_give_one_effect_on_the_gap": true}, "bare_at_mid-gap_in_HSE06": [{"charge": "0", "net_spin_moment_mu_B": 0, "atoms": [{"atom": "Si105", "bonds_angstrom": {"O150": 1.641, "O209": 1.644, "Ge102": 2.418, "Si103": 2.432}, "bond_angles_degrees": [104.5, 105.2, 105.9, 108.1, 115.4, 116.9], "iao_charge": 1.05, "iao_charge_in_the_clean_stack": 1.49}, {"atom": "Si103", "bonds_angstrom": {"O201": 1.668, "Si96": 2.395, "Si105": 2.432, "Ge95": 2.502}, "bond_angles_degrees": [103.2, 104.1, 110.2, 110.6, 113.0, 115.4], "iao_charge": 0.52, "iao_charge_in_the_clean_stack": 1.08}], "distances_across_the_defect_angstrom": {"Si105–Si103": 2.43}, "new_bonds_angstrom": {"Si103–Si105": 2.43}, "largest_move_of_a_host_atom_angstrom": {"within 5 Å": 0.45, "beyond": 0.16}, "included_correction_for_periodic_images_eV": 0.0}], "passivated_in_HSE06": [{"charge": "0", "net_spin_moment_mu_B": 0, "atoms": [{"atom": "F213", "bonds_angstrom": {"Si105": 1.592}, "iao_charge": -0.54}, {"atom": "F214", "bonds_angstrom": {"Si103": 1.606}, "iao_charge": -0.54}, {"atom": "Si105", "bonds_angstrom": {"F213": 1.592, "O150": 1.606, "O209": 1.635, "Ge102": 2.415}, "bond_angles_degrees": [104.0, 105.5, 107.0, 108.6, 109.1, 122.1], "iao_charge": 1.56, "iao_charge_in_the_clean_stack": 1.49}, {"atom": "Si103", "bonds_angstrom": {"F214": 1.606, "O201": 1.638, "Si96": 2.347, "Ge95": 2.452}, "bond_angles_degrees": [100.4, 105.5, 106.8, 109.6, 112.0, 121.0], "iao_charge": 1.13, "iao_charge_in_the_clean_stack": 1.08}], "distances_across_the_defect_angstrom": {"Si105–Si103": 4.25}, "new_bonds_angstrom": {"Si103–F214": 1.61, "Si105–F213": 1.59}, "largest_move_of_a_host_atom_angstrom": {"within 5 Å": 1.03, "beyond": 0.13}, "included_correction_for_periodic_images_eV": 0.0, "near_atoms_angstrom": {"Si105": [0.77, -0.67, 0.69], "F214": [-0.63, 0.87, -0.98], "O150": [-0.73, -0.7, 1.27], "O209": [1.34, 0.84, 0.93], "Ge102": [1.29, -1.34, -1.58], "F213": [1.57, -1.68, 1.62], "Si103": [-1.56, 1.94, -1.73], "Si119": [-2.07, -1.25, 1.94], "Si113": [2.91, 1.22, 0.96], "O186": [-1.49, 2.52, 1.98], "O158": [3.61, -0.15, 0.48], "O201": [-2.12, 2.94, -0.56], "H106": [2.39, -2.41, -1.41], "O193": [-3.11, -0.02, 2.06], "Si123": [-1.99, 3.62, 0.9], "Ge95": [-3.08, 0.43, -2.93], "Si96": [-0.17, 3.13, -3.2], "O174": [2.37, 0.01, 4.36], "O178": [1.28, -4.88, 1.42], "O155": [4.89, -2.4, 0.71], "O205": [1.25, -4.23, 3.98]}}], "higher_forms_with_the_passivant": {"charge 0": {"r²SCAN": [{"eV_higher": 0.89, "net_spin_moment_mu_B": 0, "new_bonds_angstrom": {"Si103–F213": 1.64, "Si105–F214": 1.63}}]}}, "run_times": ["r²SCAN relaxation in our DFT code, 35 runs (211 to 213 atoms): 55 to 1,708 s each on 16 vCPUs (AMD EPYC, AMD EPYC 9755, AMD EPYC 9R45, Intel Xeon, Intel Xeon 6975P-C).", "search of the defect's forms with the learned potential PET-MAD, 6 runs (211 to 213 atoms): 147 to 329 s each on 16 vCPUs (AMD EPYC, Intel Xeon).", "r²SCAN single point with a search for lower states in our DFT code, 7 runs (211 to 213 atoms): 140 to 353 s each on 16 vCPUs (AMD EPYC, Intel Xeon).", "r²SCAN rough single points on the proposed forms in our DFT code, 10 runs (211 to 213 atoms): 76 to 163 s each on 16 vCPUs (AMD EPYC, AMD EPYC 9755, AMD EPYC 9R45, Intel Xeon, Intel Xeon 6975P-C).", "relaxations with a learned potential, and not DFT, 14 runs (211 to 213 atoms): 4 to 12 s each on one shared H100.", "HSE06 relaxation in our DFT code, 5 runs (211 to 213 atoms): 328 to 1,423 s each on 16 vCPUs (AMD EPYC, Intel Xeon, Intel Xeon 6975P-C).", "HSE06 single point with a search for lower states in our DFT code (212 atoms): 38 s on one H200.", "HSE06 relaxation in our DFT code, 3 runs (211 to 213 atoms): 580 to 834 s each on 32 vCPUs (AMD EPYC, Intel Xeon).", "HSE06 single point with a search for lower states in our DFT code, 3 runs (211 atoms): 679 to 1,230 s each on 32 vCPUs (AMD EPYC, Intel Xeon).", "HISS single point with a search for lower states in our DFT code, 3 runs (211 atoms): 710 to 1,388 s each on 32 vCPUs (AMD EPYC, Intel Xeon).", "HISS single point with a search for lower states in our DFT code, 2 runs (212 to 213 atoms): 55 to 64 s each on one H100.", "TASK single point with a search for lower states in our DFT code, 4 runs (211 to 212 atoms): 139 to 419 s each on 16 vCPUs (AMD EPYC, AMD EPYC 9755, Intel Xeon).", "r²SCAN relaxation in our DFT code, 6 runs (213 atoms): 12 to 13 s each on one H100.", "r²SCAN single point with a search for lower states in our DFT code (213 atoms): 12 s on one H100.", "HSE06 relaxation in our DFT code (213 atoms): 15 s on one H100.", "HSE06 single point with a search for lower states in our DFT code, 4 runs (213 atoms): 38 to 43 s each on one H100."]}